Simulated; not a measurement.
{"formula": "BaSr5Te6", "space_group": "C2/m", "property": "band gap", "method": {"name": "HSE06, without phonons or spin–orbit coupling, but for the values that name the coupling", "program": "dft", "known_error": "In our tests on 150 semiconductors to which it gave 1 to 4 eV, HSE06 missed the measured gap by 0.3 eV on average, and was up to about 1 eV too narrow in ionic ones."}, "notes": ["HSE06's band edges were sought on its k-mesh, at points where the ground state's bands lie at or near their edges, and where its own levels pointed to a narrower gap. So a place that symmetry doesn't fix is usually taken from those bands, and is only rough.", "The change that spin–orbit coupling makes to the gap is from HSE06 made self-consistent with it.", "In our tests on 16 gaps under 4 eV, HSE06 with the coupling was 0.2 eV narrower than measured on average, and it can be 1 eV narrower in an ionic crystal.", "Coordinates of k are in the reciprocal axes of the conventional cell."], "structure": {"cell": {"a": 8.24, "b": 14.271, "c": 8.238, "beta": 109.49}, "sites": [["Ba", "2a", 0, 0, 0], ["Sr", "2d", 0, 0.5, 0.5], ["Sr", "4g", 0, 0.3328, 0], ["Sr", "4h", 0, 0.1651, 0.5], ["Te", "4i", 0.2562, 0, 0.746], ["Te", "8j", 0.2446, 0.3296, 0.7455]], "relaxed_in": "r²SCAN+rVV10", "starting_structure": "a calculated one from the Alexandria database"}, "values": {"band_gap_eV": 2.41, "gap_type": "indirect", "valence_top_at": "Γ", "conduction_bottom_at": "zone-boundary point k = (0.5, 0.5, −0.5)", "least_direct_gap_eV": 2.97, "least_direct_gap_at": "near k = (0, 0.8, 0)", "band_gap_with_spin_orbit_eV": 2.11, "least_direct_gap_with_spin_orbit_eV": 2.78}, "ground_state": {"method": "r²SCAN+rVV10", "program": "dft", "energy_above_hull_meV_per_atom": 7, "band_gap_eV": 2.04, "band_gap_with_spin_orbit_eV": 1.77, "magnetic_order": "none"}, "run_times": {"this_property": ["HSE06 single point with band energies, 3 runs (12 atoms): from 31 s (8 k-points, bands at 1 k-point) to 38 s (3×3×3 k-mesh, bands at 4 k-points) on 16 vCPUs (AMD EPYC), summing to 1.7 min.", "HSE06+SOC single point with band energies (12 atoms, 8 k-points, bands at 1 k-point): 69 s on 32 vCPUs (AMD EPYC).", "Together these used 64 vCPU-minutes."]}}